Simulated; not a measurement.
{"material": "monolayer GaTe on AuIn₂(111)", "family": "contacts to monolayer semiconductors", "design": {"channel": "GaTe", "contact": "AuIn2", "face": null}, "system": "monolayer GaTe on AuIn₂(111)", "channel": "GaTe", "contact": "AuIn₂", "contact_structure": "fluorite", "contact_face": "(111)", "method": "One unstrained sheet on a slab of the contact, relaxed in r²SCAN+rVV10 by our DFT code, with 0.1 eV of Gaussian smearing, from a structure that the learned potential PET-MAD had chosen and relaxed. The free sheet's HSE06 band edges, with spin–orbit shifts from r²SCAN in VASP, are placed by the electrostatic potential at the sheet's innermost atoms. The values are the cells' weighted mean.", "check_against_measurements": {"summary": "Against published spectra of 18 monolayers on clean conductors (such as those of Bruix et al.), hole barriers were 0.20 eV off (root mean square, and 0.64 at worst), and the change from one channel to another 0.13 eV off, while three monolayer transistors' electron barriers (Xing et al. and Liu et al.) were 0.16 to 0.63 eV under the calculated ones. The change from one contact to another is much less sure: in those spectra it was 0.23 eV off, no better than predicting no change (0.20), and in devices, mostly of thicker flakes that were calculated as one sheet, it was 0.34 eV off against 0.42, a gain that rests on one laboratory's series, with only 5 of 14 large calculated changes measured at half their size or more. One more measured contact gave no result, as its relaxation didn't settle. A later comparison, with one spectrum each of MoSSe, WSSe, PtTe₂, phosphorene, arsenene and PbI₂ (such as that of Sakano et al.), was worse: their hole barriers were 0.38 eV off (0.73 for phosphorene), and a change of channel 0.41 eV, against 0.73 for predicting none. Beyond those, only the dichalcogenides of Mo and W, PtSe₂, InSe and GaSe were compared. The other properties, the metallic compounds and most of the other contacts weren't.", "properties": {"electron barrier": {"bar": "missed, with an error of 0.23 eV in a change of contact in spectra, against 0.20 for predicting no change, though it met the bar in devices and, over all the spectra, for a change of channel", "least_change_taken_as_resolved": "0.45 eV"}, "hole barrier": {"bar": "missed, with an error of 0.23 eV in a change of contact in spectra, against 0.20 for predicting no change, though it met the bar in devices and, over all the spectra, for a change of channel", "least_change_taken_as_resolved": "0.45 eV"}}, "failed": {"a barrier's change between two contacts, against spectra": "an error in a change of 0.23 eV, against a bar of 0.40 and 0.20 for predicting no change, though it beat that against devices"}}, "limits": "This is an ideal, clean and static contact to an undoped sheet, unlike a metal that is evaporated straight onto one. The free sheet's edges are moved rigidly, which leaves out the contact's screening of the gap and the mixing of their states. Barriers read from transistors can be far lower. Only pure Fe, Co and Ni have spin, and no charge density wave is looked for, though a contact's free top layer can relax into one. The sheet can shift one thin slab's work function by up to about 0.3 eV.", "definitions": "The electron barrier is the sheet's conduction edge less the Fermi level, and the hole barrier the Fermi level less its valence edge. The spacing is between the two facing planes of atoms. The work of separation parts the two without letting either relax.", "free_sheet": {"structure": "GaSe type", "lattice_A": [4.064, 4.064], "ionisation_energy_eV": 5.626, "electron_affinity_eV": 3.504}, "values": {"electron_barrier_eV": 0.567, "hole_barrier_eV": 1.556, "work_function_of_slab_underside_eV": 4.223, "vacuum_level_change_on_adding_sheet_eV": -0.132, "rigid_work_of_separation_J_per_m2": 0.345, "spacing_between_outer_planes_A": 3.031}, "cells": [{"contact_thickness": "9 planes", "contact_strains": [-0.0017, -0.0017], "area_A2": 128.72, "weight": 0.5, "values": {"electron_barrier_eV": 0.592, "hole_barrier_eV": 1.531, "work_function_of_slab_underside_eV": 4.237, "vacuum_level_change_on_adding_sheet_eV": -0.121, "rigid_work_of_separation_J_per_m2": 0.342, "spacing_between_outer_planes_A": 3.038}, "largest_force_eV_per_A": 0.033, "structure_from_learned_potential": {"cell_A": [[12.192, 0.0, 0.0], [-6.096, 10.558, 0.0], [0.0, 0.0, 31.562]], "symbols": ["Ga", "Ga", "Te", "Te", "Ga", "Ga", "Te", "Te", "Ga", "Ga", "Te", "Te", "Ga", "Ga", "Te", "Te", "Ga", "Ga", "Te", "Te", "Ga", "Ga", "Te", "Te", "Ga", "Ga", "Te", "Te", "Ga", "Ga", "Te", "Te", "Ga", "Ga", "Te", "Te", "In", "In", "In", "In", "In", "In", "In", "Au", "Au", "Au", "Au", "Au", "Au", "Au", "In", "In", "In", "In", "In", "In", "In", "In", "In", "In", "In", "In", "In", "In", "Au", "Au", "Au", "Au", "Au", "Au", "Au", "In", "In", "In", "In", "In", "In", "In", "In", "In", "In", "In", "In", "In", "In", "Au", "Au", "Au", "Au", "Au", "Au", "Au", "In", "In", "In", "In", "In", "In", "In"], "positions_A": [[6.136, 2.845, 23.262], [6.16, 2.843, 20.836], [6.129, 5.19, 24.523], [6.114, 5.192, 19.55], [4.086, 6.372, 23.281], [4.095, 6.386, 20.858], [4.088, 8.71, 24.562], [4.094, 8.714, 19.545], [2.062, 9.885, 23.286], [2.065, 9.859, 20.865], [2.074, 12.24, 24.532], [2.086, 12.216, 19.552], [10.204, 2.852, 23.252], [10.206, 2.865, 20.822], [10.192, 5.193, 24.526], [10.194, 5.179, 19.461], [8.163, 6.351, 23.239], [8.19, 6.35, 20.806], [8.159, 8.689, 24.534], [8.135, 8.696, 19.525], [6.122, 9.875, 23.292], [6.118, 9.872, 20.871], [6.129, 12.232, 24.539], [6.131, 12.201, 19.536], [14.246, 2.848, 23.259], [14.219, 2.857, 20.832], [14.234, 5.195, 24.519], [14.255, 5.2, 19.545], [12.206, 6.371, 23.23], [12.19, 6.362, 20.797], [12.213, 8.704, 24.529], [12.232, 8.719, 19.521], [10.18, 9.866, 23.256], [10.177, 9.827, 20.829], [10.19, 12.224, 24.506], [10.192, 12.215, 19.599], [0.02, 0.008, 16.485], [4.35, 1.513, 16.448], [0.863, 4.528, 16.515], [-2.597, 7.529, 16.572], [8.702, 3.039, 16.525], [5.227, 6.011, 16.479], [1.716, 9.051, 16.503], [3.478, 4.022, 15.6], [7.852, 5.547, 15.606], [4.356, 8.546, 15.624], [6.97, 1.01, 15.607], [0.0, 7.028, 15.602], [-3.468, 10.045, 15.603], [-0.885, 2.524, 15.614], [1.742, 2.011, 14.617], [6.096, 3.519, 14.617], [2.612, 6.536, 14.617], [-0.871, 9.553, 14.617], [-1.742, 5.028, 14.617], [6.967, 8.044, 14.617], [9.579, 0.503, 14.617], [4.354, 8.547, 12.727], [-3.483, 10.055, 12.727], [-0.871, 2.514, 12.727], [7.837, 5.53, 12.727], [6.967, 1.006, 12.727], [3.483, 4.022, 12.727], [0.0, 7.039, 12.727], [1.742, 2.011, 11.745], [6.096, 3.519, 11.745], [2.612, 6.536, 11.745], [-0.871, 9.553, 11.745], [-1.742, 5.028, 11.745], [6.967, 8.044, 11.745], [9.579, 0.503, 11.745], [0.0, 0.0, 10.747], [4.354, 1.508, 10.747], [0.871, 4.525, 10.747], [-2.612, 7.542, 10.747], [8.708, 3.017, 10.747], [5.225, 6.033, 10.747], [1.742, 9.05, 10.747], [2.612, 6.536, 8.868], [6.967, 8.044, 8.868], [9.579, 0.503, 8.868], [6.096, 3.519, 8.868], [-0.871, 9.553, 8.868], [1.742, 2.011, 8.868], [-1.742, 5.028, 8.868], [0.0, 0.0, 7.848], [4.354, 1.508, 7.848], [0.871, 4.525, 7.848], [-2.612, 7.542, 7.848], [8.708, 3.017, 7.848], [5.225, 6.033, 7.848], [1.742, 9.05, 7.848], [4.354, 8.547, 7.0], [-3.483, 10.055, 7.0], [-0.871, 2.514, 7.0], [7.837, 5.53, 7.0], [6.967, 1.006, 7.0], [3.483, 4.022, 7.0], [0.0, 7.039, 7.0]]}, "structure_after_dft": {"cell_A": [[12.192, 0.0, 0.0], [-6.096, 10.558, 0.0], [0.0, 0.0, 31.562]], "symbols": ["Ga", "Ga", "Te", "Te", "Ga", "Ga", "Te", "Te", "Ga", "Ga", "Te", "Te", "Ga", "Ga", "Te", "Te", "Ga", "Ga", "Te", "Te", "Ga", "Ga", "Te", "Te", "Ga", "Ga", "Te", "Te", "Ga", "Ga", "Te", "Te", "Ga", "Ga", "Te", "Te", "In", "In", "In", "In", "In", "In", "In", "Au", "Au", "Au", "Au", "Au", "Au", "Au", "In", "In", "In", "In", "In", "In", "In", "In", "In", "In", "In", "In", "In", "In", "Au", "Au", "Au", "Au", "Au", "Au", "Au", "In", "In", "In", "In", "In", "In", "In", "In", "In", "In", "In", "In", "In", "In", "Au", "Au", "Au", "Au", "Au", "Au", "Au", "In", "In", "In", "In", "In", "In", "In"], "positions_A": [[6.136, 2.829, 23.246], [6.16, 2.83, 20.813], [6.138, 5.176, 24.495], [6.106, 5.183, 19.551], [4.095, 6.372, 23.277], [4.095, 6.385, 20.849], [4.08, 8.706, 24.559], [4.085, 8.714, 19.564], [2.055, 9.871, 23.275], [2.048, 9.857, 20.846], [2.072, 12.227, 24.512], [2.082, 12.208, 19.542], [10.196, 2.84, 23.233], [10.197, 2.868, 20.798], [10.192, 5.189, 24.487], [10.194, 5.175, 19.437], [8.162, 6.347, 23.21], [8.192, 6.348, 20.769], [8.148, 8.678, 24.511], [8.112, 8.694, 19.503], [6.109, 9.874, 23.288], [6.114, 9.866, 20.862], [6.13, 12.238, 24.515], [6.132, 12.201, 19.553], [14.248, 2.856, 23.244], [14.223, 2.873, 20.811], [14.234, 5.202, 24.498], [14.261, 5.212, 19.531], [12.209, 6.367, 23.204], [12.187, 6.363, 20.764], [12.192, 8.699, 24.498], [12.213, 8.726, 19.506], [10.159, 9.862, 23.232], [10.152, 9.825, 20.796], [10.183, 12.218, 24.477], [10.184, 12.22, 19.589], [0.016, 0.006, 16.492], [4.351, 1.508, 16.428], [0.853, 4.528, 16.504], [-2.594, 7.527, 16.562], [8.713, 3.04, 16.505], [5.232, 6.017, 16.463], [1.719, 9.048, 16.496], [3.477, 4.024, 15.546], [7.85, 5.544, 15.545], [4.356, 8.548, 15.569], [6.968, 1.005, 15.551], [-0.001, 7.028, 15.539], [-3.478, 10.048, 15.548], [-0.883, 2.517, 15.55], [1.742, 2.011, 14.628], [6.096, 3.519, 14.628], [2.612, 6.536, 14.628], [-0.871, 9.553, 14.628], [-1.742, 5.028, 14.628], [6.967, 8.044, 14.628], [9.579, 0.503, 14.628], [4.354, 8.547, 12.714], [-3.483, 10.055, 12.714], [-0.871, 2.514, 12.714], [7.837, 5.53, 12.714], [6.967, 1.006, 12.714], [3.483, 4.022, 12.714], [0.0, 7.039, 12.714], [1.742, 2.011, 11.765], [6.096, 3.519, 11.765], [2.612, 6.536, 11.765], [-0.871, 9.553, 11.765], [-1.742, 5.028, 11.765], [6.967, 8.044, 11.765], [9.579, 0.503, 11.765], [0.0, 0.0, 10.788], [4.354, 1.508, 10.788], [0.871, 4.525, 10.788], [-2.612, 7.542, 10.788], [8.708, 3.017, 10.788], [5.225, 6.033, 10.788], [1.742, 9.05, 10.788], [2.612, 6.536, 8.903], [6.967, 8.044, 8.903], [9.579, 0.503, 8.903], [6.096, 3.519, 8.903], [-0.871, 9.553, 8.903], [1.742, 2.011, 8.903], [-1.742, 5.028, 8.903], [0.0, 0.0, 7.952], [4.354, 1.508, 7.952], [0.871, 4.525, 7.952], [-2.612, 7.542, 7.952], [8.708, 3.017, 7.952], [5.225, 6.033, 7.952], [1.742, 9.05, 7.952], [4.354, 8.547, 6.998], [-3.483, 10.055, 6.998], [-0.871, 2.514, 6.998], [7.837, 5.53, 6.998], [6.967, 1.006, 6.998], [3.483, 4.022, 6.998], [0.0, 7.039, 6.998]]}}, {"contact_thickness": "12 planes", "contact_strains": [-0.0017, -0.0017], "area_A2": 128.72, "weight": 0.5, "values": {"electron_barrier_eV": 0.542, "hole_barrier_eV": 1.58, "work_function_of_slab_underside_eV": 4.209, "vacuum_level_change_on_adding_sheet_eV": -0.144, "rigid_work_of_separation_J_per_m2": 0.348, "spacing_between_outer_planes_A": 3.024}, "largest_force_eV_per_A": 0.007, "structure_from_learned_potential": {"cell_A": [[12.192, 0.0, 0.0], [-6.096, 10.558, 0.0], [0.0, 0.0, 35.394]], "symbols": ["Ga", "Ga", "Te", "Te", "Ga", "Ga", "Te", "Te", "Ga", "Ga", "Te", "Te", "Ga", "Ga", "Te", "Te", "Ga", "Ga", "Te", "Te", "Ga", "Ga", "Te", "Te", "Ga", "Ga", "Te", "Te", "Ga", "Ga", "Te", "Te", "Ga", "Ga", "Te", "Te", "In", "In", "In", "In", "In", "In", "In", "Au", "Au", "Au", "Au", "Au", "Au", "Au", "In", "In", "In", "In", "In", "In", "In", "In", "In", "In", "In", "In", "In", "In", "Au", "Au", "Au", "Au", "Au", "Au", "Au", "In", "In", "In", "In", "In", "In", "In", "In", "In", "In", "In", "In", "In", "In", "Au", "Au", "Au", "Au", "Au", "Au", "Au", "In", "In", "In", "In", "In", "In", "In", "In", "In", "In", "In", "In", "In", "In", "Au", "Au", "Au", "Au", "Au", "Au", "Au", "In", "In", "In", "In", "In", "In", "In"], "positions_A": [[6.139, 2.837, 27.083], [6.167, 2.833, 24.656], [6.132, 5.182, 28.345], [6.113, 5.186, 23.376], [4.087, 6.368, 27.109], [4.095, 6.38, 24.686], [4.088, 8.704, 28.394], [4.096, 8.707, 23.372], [2.064, 9.88, 27.114], [2.068, 9.854, 24.692], [2.077, 12.236, 28.357], [2.09, 12.207, 23.37], [10.207, 2.846, 27.074], [10.207, 2.858, 24.643], [10.194, 5.187, 28.346], [10.197, 5.172, 23.28], [8.165, 6.344, 27.058], [8.192, 6.342, 24.626], [8.162, 8.68, 28.358], [8.134, 8.69, 23.348], [6.122, 9.867, 27.123], [6.118, 9.862, 24.702], [6.132, 12.227, 28.363], [6.134, 12.191, 23.364], [14.249, 2.842, 27.082], [14.222, 2.852, 24.655], [14.234, 5.19, 28.341], [14.258, 5.194, 23.368], [12.206, 6.366, 27.049], [12.191, 6.357, 24.617], [12.213, 8.699, 28.352], [12.235, 8.715, 23.343], [10.18, 9.86, 27.078], [10.177, 9.819, 24.651], [10.192, 12.218, 28.328], [10.195, 12.209, 23.422], [0.02, 0.008, 20.312], [4.349, 1.513, 20.273], [0.863, 4.528, 20.342], [-2.597, 7.53, 20.4], [8.702, 3.04, 20.35], [5.227, 6.011, 20.305], [1.716, 9.052, 20.328], [3.477, 4.023, 19.424], [7.852, 5.548, 19.43], [4.356, 8.546, 19.447], [6.97, 1.011, 19.43], [-0.0, 7.029, 19.426], [-3.469, 10.045, 19.426], [-0.885, 2.524, 19.437], [1.742, 2.011, 18.452], [6.096, 3.519, 18.452], [2.612, 6.536, 18.452], [-0.871, 9.553, 18.452], [-1.742, 5.028, 18.452], [6.967, 8.044, 18.452], [9.579, 0.503, 18.452], [4.354, 8.547, 16.545], [-3.483, 10.055, 16.545], [-0.871, 2.514, 16.545], [7.837, 5.53, 16.545], [6.967, 1.006, 16.545], [3.483, 4.022, 16.545], [0.0, 7.039, 16.545], [1.742, 2.011, 15.59], [6.096, 3.519, 15.59], [2.612, 6.536, 15.59], [-0.871, 9.553, 15.59], [-1.742, 5.028, 15.59], [6.967, 8.044, 15.59], [9.579, 0.503, 15.59], [0.0, 0.0, 14.586], [4.354, 1.508, 14.586], [0.871, 4.525, 14.586], [-2.612, 7.542, 14.586], [8.708, 3.017, 14.586], [5.225, 6.033, 14.586], [1.742, 9.05, 14.586], [2.612, 6.536, 12.734], [6.967, 8.044, 12.734], [9.579, 0.503, 12.734], [6.096, 3.519, 12.734], [-0.871, 9.553, 12.734], [1.742, 2.011, 12.734], [-1.742, 5.028, 12.734], [0.0, 0.0, 11.737], [4.354, 1.508, 11.737], [0.871, 4.525, 11.737], [-2.612, 7.542, 11.737], [8.708, 3.017, 11.737], [5.225, 6.033, 11.737], [1.742, 9.05, 11.737], [4.354, 8.547, 10.761], [-3.483, 10.055, 10.761], [-0.871, 2.514, 10.761], [7.837, 5.53, 10.761], [6.967, 1.006, 10.761], [3.483, 4.022, 10.761], [0.0, 7.039, 10.761], [0.871, 4.525, 8.868], [5.225, 6.033, 8.868], [1.742, 9.05, 8.868], [4.354, 1.508, 8.868], [-2.612, 7.542, 8.868], [0.0, 0.0, 8.868], [8.708, 3.017, 8.868], [4.354, 8.547, 7.852], [-3.483, 10.055, 7.852], [-0.871, 2.514, 7.852], [7.837, 5.53, 7.852], [6.967, 1.006, 7.852], [3.483, 4.022, 7.852], [0.0, 7.039, 7.852], [2.612, 6.536, 7.0], [6.967, 8.044, 7.0], [9.579, 0.503, 7.0], [6.096, 3.519, 7.0], [-0.871, 9.553, 7.0], [1.742, 2.011, 7.0], [-1.742, 5.028, 7.0]]}, "structure_after_dft": {"cell_A": [[12.192, 0.0, 0.0], [-6.096, 10.558, 0.0], [0.0, 0.0, 35.394]], "symbols": ["Ga", "Ga", "Te", "Te", "Ga", "Ga", "Te", "Te", "Ga", "Ga", "Te", "Te", "Ga", "Ga", "Te", "Te", "Ga", "Ga", "Te", "Te", "Ga", "Ga", "Te", "Te", "Ga", "Ga", "Te", "Te", "Ga", "Ga", "Te", "Te", "Ga", "Ga", "Te", "Te", "In", "In", "In", "In", "In", "In", "In", "Au", "Au", "Au", "Au", "Au", "Au", "Au", "In", "In", "In", "In", "In", "In", "In", "In", "In", "In", "In", "In", "In", "In", "Au", "Au", "Au", "Au", "Au", "Au", "Au", "In", "In", "In", "In", "In", "In", "In", "In", "In", "In", "In", "In", "In", "In", "Au", "Au", "Au", "Au", "Au", "Au", "Au", "In", "In", "In", "In", "In", "In", "In", "In", "In", "In", "In", "In", "In", "In", "Au", "Au", "Au", "Au", "Au", "Au", "Au", "In", "In", "In", "In", "In", "In", "In"], "positions_A": [[6.14, 2.824, 27.021], [6.165, 2.826, 24.589], [6.137, 5.171, 28.273], [6.104, 5.181, 23.333], [4.092, 6.365, 27.056], [4.094, 6.38, 24.63], [4.081, 8.701, 28.334], [4.085, 8.71, 23.349], [2.054, 9.869, 27.054], [2.047, 9.854, 24.626], [2.074, 12.226, 28.289], [2.087, 12.205, 23.319], [10.202, 2.834, 27.009], [10.204, 2.864, 24.573], [10.193, 5.182, 28.264], [10.195, 5.17, 23.213], [8.162, 6.34, 26.988], [8.194, 6.343, 24.548], [8.15, 8.672, 28.288], [8.114, 8.686, 23.279], [6.112, 9.868, 27.065], [6.118, 9.863, 24.638], [6.133, 12.231, 28.294], [6.134, 12.193, 23.319], [14.247, 2.849, 27.018], [14.219, 2.867, 24.585], [14.232, 5.193, 28.275], [14.26, 5.207, 23.309], [12.209, 6.363, 26.981], [12.186, 6.359, 24.541], [12.193, 8.694, 28.276], [12.217, 8.722, 23.282], [10.16, 9.855, 27.007], [10.154, 9.815, 24.572], [10.185, 12.213, 28.249], [10.187, 12.213, 23.374], [0.02, 0.004, 20.282], [4.351, 1.508, 20.228], [0.853, 4.529, 20.291], [-2.595, 7.526, 20.351], [8.714, 3.04, 20.295], [5.232, 6.015, 20.256], [1.718, 9.051, 20.285], [3.478, 4.021, 19.351], [7.849, 5.544, 19.344], [4.357, 8.546, 19.371], [6.965, 1.006, 19.353], [-0.001, 7.029, 19.338], [-3.475, 10.051, 19.349], [-0.883, 2.517, 19.347], [1.742, 2.011, 18.444], [6.096, 3.519, 18.444], [2.612, 6.536, 18.444], [-0.871, 9.553, 18.444], [-1.742, 5.028, 18.444], [6.967, 8.044, 18.444], [9.579, 0.503, 18.444], [4.354, 8.547, 16.526], [-3.483, 10.055, 16.526], [-0.871, 2.514, 16.526], [7.837, 5.53, 16.526], [6.967, 1.006, 16.526], [3.483, 4.022, 16.526], [0.0, 7.039, 16.526], [1.742, 2.011, 15.588], [6.096, 3.519, 15.588], [2.612, 6.536, 15.588], [-0.871, 9.553, 15.588], [-1.742, 5.028, 15.588], [6.967, 8.044, 15.588], [9.579, 0.503, 15.588], [0.0, 0.0, 14.649], [4.354, 1.508, 14.649], [0.871, 4.525, 14.649], [-2.612, 7.542, 14.649], [8.708, 3.017, 14.649], [5.225, 6.033, 14.649], [1.742, 9.05, 14.649], [2.612, 6.536, 12.742], [6.967, 8.044, 12.742], [9.579, 0.503, 12.742], [6.096, 3.519, 12.742], [-0.871, 9.553, 12.742], [1.742, 2.011, 12.742], [-1.742, 5.028, 12.742], [0.0, 0.0, 11.82], [4.354, 1.508, 11.82], [0.871, 4.525, 11.82], [-2.612, 7.542, 11.82], [8.708, 3.017, 11.82], [5.225, 6.033, 11.82], [1.742, 9.05, 11.82], [4.354, 8.547, 10.833], [-3.483, 10.055, 10.833], [-0.871, 2.514, 10.833], [7.837, 5.53, 10.833], [6.967, 1.006, 10.833], [3.483, 4.022, 10.833], [0.0, 7.039, 10.833], [0.871, 4.525, 8.964], [5.225, 6.033, 8.964], [1.742, 9.05, 8.964], [4.354, 1.508, 8.964], [-2.612, 7.542, 8.964], [0.0, 0.0, 8.964], [8.708, 3.017, 8.964], [4.354, 8.547, 8.007], [-3.483, 10.055, 8.007], [-0.871, 2.514, 8.007], [7.837, 5.53, 8.007], [6.967, 1.006, 8.007], [3.483, 4.022, 8.007], [0.0, 7.039, 8.007], [2.612, 6.536, 7.049], [6.967, 8.044, 7.049], [9.579, 0.503, 7.049], [6.096, 3.519, 7.049], [-0.871, 9.553, 7.049], [1.742, 2.011, 7.049], [-1.742, 5.028, 7.049]]}}], "run_times": ["starting structure from the learned potential PET-MAD, 2 runs (99 to 120 atoms): 38 s each on 16 vCPUs (AMD EPYC).", "r²SCAN+rVV10 relaxation in our DFT code, 2 runs (99 to 120 atoms): 322 to 1,505 s each on 60 vCPUs (AMD EPYC, Intel Xeon).", "r²SCAN+rVV10 single point in our DFT code, 2 runs (99 to 120 atoms): 246 to 615 s each on 60 vCPUs (AMD EPYC, Intel Xeon).", "r²SCAN+rVV10 single points on the whole and its two parts in our DFT code, 2 runs (99 to 120 atoms): 130 to 285 s each on 60 vCPUs (AMD EPYC, Intel Xeon)."]}